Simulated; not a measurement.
{"material": "amorphous SiO₂/largely crystalline HfO₂ with an oxide layer of 75% Zr and 25% Pr", "family": "dipole layers between amorphous silica and largely crystalline hafnia", "design": {"dopant": "Pr", "codopant": "Zr", "share": 75}, "added_cations_1e14_per_cm2": {"Pr": 1.81, "Zr": 5.44}, "method": "Learned potentials made this structure. NEP89 quenched the two films, and PET-MAD relaxed them, and then, with every mass set to 25 u, melted the middle of the stack at 5000 K, held it at 3200 K for 4.5 ps, cooled it to 1400 K in 9 ps and then to 100 K, and relaxed it. r²SCAN in our DFT code at 500 eV (PAW, Γ point, dipole correction) then relaxed it for up to 12 steps, towards 0.12 eV/Å. Atoms tagged 0 stayed where the potentials put them, and those tagged 2 moved as one body. The undoped stacks' and crystalline oxides' values were calculated beforehand in our DFT code, with the same PAW files. A threshold shift is the vacuum step of a blank, which is the same stack with a layer of HfO₂, less this stack's. The learned potential is poor for open 4f shells, so it melted La in place of Pr, and only the DFT relaxation tells the two apart. There Pr is trivalent, with its 4f electrons held in the core, so their levels are left out of the gap.", "check_against_measurements": "This method missed its check: for six elements, differences between mean shifts were 0.32 V off, where 0.25 was allowed and predicting no change gives 0.44. That supports a large change's direction, and not its size. The other quantities are unchecked. No measured shift was compared for Pr. No measured shift was compared for Zr.", "limits": "There is no silicon channel, gate metal or fixed charge, and the layer was put at the interface by hand. The potentials have no explicit long-range electrostatics. PET-MAD's energies favour large dipoles more than r²SCAN's do, so it probably exaggerates differences between layers. The slab's free faces can set its gap. The melt's height is fixed by an assumed volume for each oxide, which the added thickness mostly repeats.", "note": "This is one small glass. Its step scatters from glass to glass by 0.6 to 1.2 V, depending on the layer, so only the mean of many is a prediction. A state's shares are as our DFT code divides it among the atoms, and another division would give other shares.", "caution": "Some of these results are doubtful; see the notes after them.", "zero_of_the_shifts": "The blank only adds HfO₂ to HfO₂, which should shift nothing, yet its vacuum step lies 0.26 ± 0.05 V from that of the stack with no layer, for an unknown cause. So the zero of these shifts is unsure by about that much, and those from the blank were mostly more negative than the measured ones.", "threshold_shift_of_all_cells_V": {"mean": -0.261, "standard_error": 0.068, "cells": 128, "mean_from_the_stack_with_no_layer": 0.004}, "r2SCAN": {"vacuum_step_hafnia_less_silica_eV": 0.824, "slab_gap_eV": 2.448, "highest_filled_state_shares": {"O": 0.95, "Si": 0.0, "Hf": 0.03, "Zr": 0.02, "Pr": 0.0}, "lowest_empty_state_shares": {"O": 0.5, "Si": 0.5, "Hf": 0.0, "Zr": 0.0, "Pr": 0.0}, "threshold_shift_V": -1.598, "largest_force_left_eV_per_angstrom": 0.083, "dopants": {"Pr": {"effective_coordination_number": 6.39, "oxygen_bond_angstrom": 2.444, "share_of_its_oxygens_on_Si": 0.0, "share_of_its_oxygens_on_Hf": 0.75}, "Zr": {"effective_coordination_number": 5.38, "oxygen_bond_angstrom": 2.076, "share_of_its_oxygens_on_Si": 0.16, "share_of_its_oxygens_on_Hf": 0.64}}, "Si_O_Si_bridges": 44, "oxygens_on_one_Si": 7, "O_O_bonds": 0}, "structure_from_the_learned_potentials": {"cell_angstrom": [10.5, 10.5, 29.0], "elements": "O O O O O O Si O O O O Si O Si O O O O O O Si Si O O O Si O O Si Si O O Si O O O Si Si O O O Si O Si O Si O O O O O Si Si Si O O Si Si O Si O Si O Si O O O Si O O O Si O O O Hf O O O Hf Hf Hf O O O Hf Hf O O O O O O O O O O O Hf O O Hf O Hf O Hf O O Hf Hf O O Hf O O Hf Hf Hf O O O O O Hf Hf Hf O O O O O O Hf O O O Hf Hf O O Hf Hf O O O Zr O O Pr Pr Zr O O Zr O O O O Zr O Zr O O O Zr O O", "tags": "10001101011011010100010001101011110100110100101110011000110110110010001012112222121121221212222111111221211221212112211222212111121221121112221211111111111111111111111", "positions_angstrom": [[0.016, 4.978, 13.133], [0.661, 9.747, 8.035], [6.392, 0.08, 5.77], [7.056, 6.276, 7.66], [7.027, 2.721, 11.36], [6.582, 4.394, 9.463], [3.548, 4.322, 8.282], [0.925, 1.094, 13.095], [1.014, 5.761, 5.412], [2.197, 8.75, 10.192], [5.615, 9.546, 18.353], [2.032, 4.522, 5.711], [3.693, 6.893, 11.437], [6.394, 9.266, 9.82], [0.21, 8.219, 5.917], [9.168, 1.191, 11.635], [8.786, 9.761, 6.76], [3.471, 5.343, 9.494], [6.623, 9.384, 8.184], [3.448, 2.837, 8.929], [7.683, 5.137, 8.591], [3.578, 8.516, 11.118], [4.848, 4.446, 7.312], [6.923, 8.059, 5.834], [3.56, 4.6, 5.059], [10.283, 5.929, 9.287], [4.915, 4.411, 11.503], [0.083, 6.417, 7.823], [1.656, 10.053, 9.358], [8.781, 2.547, 7.784], [7.131, 7.951, 10.457], [2.46, 4.668, 12.012], [0.206, 0.124, 14.257], [3.537, 9.066, 12.616], [0.452, 0.403, 5.656], [0.534, 3.019, 11.327], [10.4, 6.648, 6.213], [6.131, 1.59, 6.337], [0.706, 5.495, 10.445], [5.978, 7.459, 12.819], [1.228, 3.154, 5.262], [0.853, 4.506, 11.887], [7.602, 1.926, 6.896], [0.953, 1.858, 6.223], [8.74, 7.393, 12.412], [5.069, 4.354, 5.706], [8.76, 5.839, 9.603], [4.827, 9.077, 10.215], [8.576, 2.065, 9.3], [2.431, 1.623, 6.832], [10.278, 2.245, 7.277], [0.279, 1.432, 11.628], [7.901, 1.508, 10.687], [3.51, 1.493, 8.025], [5.62, 2.829, 5.385], [5.017, 1.381, 7.491], [7.215, 7.102, 11.893], [6.463, 4.218, 11.091], [8.871, 6.285, 5.727], [3.638, 5.324, 11.114], [0.906, 0.566, 10.383], [7.275, 6.494, 6.068], [5.369, 9.192, 15.076], [9.262, 8.2, 13.723], [2.263, 4.556, 7.323], [8.531, 4.134, 7.652], [7.002, 0.179, 10.426], [10.399, 9.663, 6.589], [6.222, 5.468, 5.313], [3.064, 0.186, 8.834], [9.961, 9.572, 13.271], [7.186, 9.444, 6.649], [9.696, 1.062, 15.099], [4.072, 10.302, 23.929], [0.624, 9.322, 20.215], [9.464, 8.103, 19.806], [9.308, 2.656, 21.927], [7.568, 7.862, 23.883], [7.574, 10.305, 23.932], [5.819, 3.903, 23.511], [5.805, 3.056, 19.818], [7.571, 1.245, 22.406], [7.681, 1.515, 20.25], [9.369, 1.298, 18.163], [4.07, 2.609, 23.878], [0.626, 0.094, 18.663], [4.074, 6.49, 22.405], [9.321, 0.126, 22.118], [4.113, 0.86, 16.571], [4.069, 5.053, 23.937], [0.49, 6.045, 16.534], [2.314, 2.649, 21.926], [0.574, 5.049, 23.941], [9.316, 7.903, 21.926], [5.823, 0.126, 22.114], [0.541, 4.008, 20.014], [5.593, 2.212, 14.539], [7.151, 2.063, 16.545], [2.338, 2.987, 19.753], [2.136, 1.57, 18.245], [7.491, 6.767, 20.276], [5.824, 9.154, 23.503], [5.817, 2.653, 21.923], [9.798, 5.342, 15.093], [7.569, 5.054, 23.941], [9.317, 2.801, 19.791], [2.144, 4.161, 17.959], [0.564, 2.607, 23.882], [9.318, 3.904, 23.516], [7.669, 5.538, 18.478], [5.823, 5.374, 22.121], [2.326, 9.496, 18.17], [7.571, 6.493, 22.411], [4.125, 6.839, 20.105], [9.39, 6.552, 18.597], [2.325, 9.151, 23.504], [0.575, 6.487, 22.409], [7.375, 0.299, 18.462], [8.131, 6.21, 16.367], [2.33, 7.898, 21.919], [7.564, 2.611, 23.884], [4.078, 7.86, 23.877], [9.323, 5.377, 22.129], [2.389, 8.117, 19.838], [4.071, 1.24, 22.404], [0.606, 5.455, 18.532], [7.359, 9.966, 16.637], [0.482, 1.478, 20.256], [0.705, 6.728, 20.287], [0.58, 7.858, 23.876], [7.797, 9.272, 19.686], [2.323, 5.371, 22.119], [9.322, 9.156, 23.509], [3.898, 1.561, 20.284], [10.19, 8.967, 17.857], [0.572, 10.298, 23.934], [1.168, 8.018, 16.341], [5.793, 8.113, 19.814], [4.103, 4.054, 19.68], [2.319, 0.123, 22.115], [0.57, 1.239, 22.408], [2.32, 3.903, 23.511], [4.002, 9.341, 20.176], [5.824, 7.902, 21.919], [9.308, 3.995, 18.011], [9.161, 2.525, 16.302], [8.201, 3.969, 15.102], [7.265, 5.452, 11.729], [4.066, 5.724, 17.566], [2.502, 2.619, 16.038], [6.89, 7.822, 16.143], [5.456, 6.531, 15.446], [5.742, 1.528, 18.571], [6.189, 3.735, 15.69], [6.16, 4.28, 17.744], [2.852, 7.517, 15.454], [1.144, 9.887, 15.347], [10.348, 7.373, 14.617], [5.825, 0.585, 15.661], [0.269, 3.598, 15.64], [4.381, 7.84, 14.112], [6.195, 7.005, 18.092], [4.148, 4.072, 15.933], [7.584, 4.068, 19.952], [3.989, 0.269, 18.657], [2.057, 6.978, 18.146], [7.98, 8.42, 14.626]]}, "structure_after_r2SCAN": {"cell_angstrom": [10.5, 10.5, 29.0], "elements": "O O O O O O Si O O O O Si O Si O O O O O O Si Si O O O Si O O Si Si O O Si O O O Si Si O O O Si O Si O Si O O O O O Si Si Si O O Si Si O Si O Si O Si O O O Si O O O Si O O O Hf O O O Hf Hf Hf O O O Hf Hf O O O O O O O O O O O Hf O O Hf O Hf O Hf O O Hf Hf O O Hf O O Hf Hf Hf O O O O O Hf Hf Hf O O O O O O Hf O O O Hf Hf O O Hf Hf O O O Zr O O Pr Pr Zr O O Zr O O O O Zr O Zr O O O Zr O O", "tags": "10001101011011010100010001101011110100110100101110011000110110110010001012112222121121221212222111111221211221212112211222212111121221121112221211111111111111111111111", "positions_angstrom": [[0.068, 5.112, 12.936], [0.661, 9.747, 8.035], [6.392, 0.08, 5.77], [7.056, 6.276, 7.66], [7.032, 2.725, 11.325], [6.582, 4.422, 9.474], [3.548, 4.322, 8.282], [1.09, 1.289, 12.881], [1.014, 5.761, 5.412], [2.192, 8.759, 10.166], [5.89, 9.792, 17.972], [2.032, 4.522, 5.711], [3.682, 6.922, 11.444], [6.435, 9.245, 9.805], [0.21, 8.219, 5.917], [9.207, 1.275, 11.602], [8.786, 9.761, 6.76], [3.556, 5.355, 9.484], [6.623, 9.384, 8.184], [3.448, 2.837, 8.929], [7.683, 5.137, 8.591], [3.599, 8.536, 11.056], [4.848, 4.446, 7.312], [6.923, 8.059, 5.834], [3.56, 4.6, 5.059], [10.309, 5.977, 9.294], [4.997, 4.499, 11.544], [0.083, 6.417, 7.823], [1.654, 10.06, 9.341], [8.781, 2.547, 7.784], [7.247, 7.918, 10.286], [2.522, 4.608, 11.929], [0.417, 0.26, 14.011], [3.625, 9.197, 12.494], [0.452, 0.403, 5.656], [0.504, 3.131, 11.098], [10.4, 6.648, 6.213], [6.131, 1.59, 6.337], [0.832, 5.605, 10.372], [6.129, 7.561, 12.595], [1.228, 3.154, 5.262], [0.915, 4.562, 11.751], [7.602, 1.926, 6.896], [0.953, 1.858, 6.223], [8.939, 7.475, 12.151], [5.069, 4.354, 5.706], [8.8, 5.789, 9.594], [4.863, 9.005, 10.121], [8.555, 2.034, 9.274], [2.431, 1.623, 6.832], [10.278, 2.245, 7.277], [0.31, 1.551, 11.484], [7.907, 1.506, 10.683], [3.51, 1.493, 8.025], [5.62, 2.829, 5.385], [5.017, 1.381, 7.491], [7.388, 7.128, 11.751], [6.526, 4.246, 11.109], [8.871, 6.285, 5.727], [3.7, 5.352, 11.111], [0.882, 0.635, 10.26], [7.275, 6.494, 6.068], [5.599, 9.386, 14.8], [9.488, 8.339, 13.434], [2.263, 4.556, 7.323], [8.531, 4.134, 7.652], [7.029, 0.151, 10.452], [10.399, 9.663, 6.589], [6.222, 5.468, 5.313], [3.064, 0.186, 8.834], [10.238, 9.689, 12.977], [7.186, 9.444, 6.649], [9.855, 1.163, 14.817], [4.358, 10.609, 23.585], [0.895, 9.603, 19.876], [9.731, 8.362, 19.474], [9.595, 2.962, 21.583], [7.855, 8.169, 23.539], [7.861, 10.611, 23.587], [6.106, 4.21, 23.167], [6.088, 3.322, 19.475], [7.857, 1.551, 22.062], [7.959, 1.793, 19.883], [9.655, 1.521, 17.822], [4.356, 2.916, 23.534], [0.906, 0.351, 18.333], [4.361, 6.796, 22.061], [9.608, 0.432, 21.773], [4.401, 1.129, 16.202], [4.355, 5.359, 23.593], [0.76, 6.254, 16.271], [2.601, 2.956, 21.582], [0.861, 5.356, 23.597], [9.603, 8.21, 21.582], [6.11, 0.433, 21.77], [0.82, 4.272, 19.704], [5.967, 2.436, 14.17], [7.397, 2.254, 16.272], [2.626, 3.242, 19.436], [2.423, 1.813, 17.915], [7.769, 7.061, 19.938], [6.11, 9.461, 23.159], [6.104, 2.959, 21.579], [10.005, 5.554, 14.908], [7.856, 5.36, 23.597], [9.596, 3.066, 19.456], [2.422, 4.416, 17.646], [0.851, 2.914, 23.538], [9.605, 4.21, 23.172], [7.939, 5.789, 18.177], [6.109, 5.68, 21.777], [2.593, 9.743, 17.811], [7.858, 6.799, 22.067], [4.409, 7.125, 19.761], [9.668, 6.771, 18.312], [2.612, 9.458, 23.16], [0.862, 6.793, 22.065], [7.631, 0.574, 18.101], [8.405, 6.475, 16.073], [2.617, 8.205, 21.575], [7.85, 2.917, 23.54], [4.365, 8.166, 23.533], [9.609, 5.684, 21.785], [2.674, 8.399, 19.51], [4.358, 1.547, 22.06], [0.898, 5.717, 18.263], [7.634, 10.194, 16.278], [0.776, 1.753, 19.901], [0.991, 7.021, 19.96], [0.866, 8.164, 23.532], [8.081, 9.542, 19.305], [2.609, 5.678, 21.775], [9.609, 9.462, 23.165], [4.174, 1.842, 19.937], [10.484, 9.174, 17.535], [0.859, 10.605, 23.59], [1.414, 8.23, 16.112], [6.069, 8.392, 19.475], [4.384, 4.325, 19.325], [2.606, 0.43, 21.771], [0.857, 1.546, 22.064], [2.607, 4.209, 23.167], [4.282, 9.636, 19.821], [6.11, 8.208, 21.575], [9.564, 4.223, 17.67], [9.411, 2.696, 15.988], [8.439, 4.176, 14.855], [7.394, 5.46, 11.711], [4.352, 5.962, 17.265], [2.735, 2.909, 15.795], [7.136, 8.09, 15.87], [5.724, 6.742, 15.21], [5.995, 1.772, 18.253], [6.442, 3.942, 15.416], [6.427, 4.506, 17.453], [3.106, 7.644, 15.258], [1.393, 10.062, 15.075], [10.57, 7.534, 14.337], [6.102, 0.806, 15.288], [0.521, 3.747, 15.34], [4.583, 7.987, 13.937], [6.453, 7.243, 17.785], [4.432, 4.318, 15.573], [7.87, 4.345, 19.647], [4.27, 0.533, 18.304], [2.35, 7.215, 17.853], [8.181, 8.622, 14.272]]}, "notes_on_the_results": {"known_limit": "Where our DFT code holds a lanthanide's 4f shell in the core, it uses pslibrary's PAW files with an added f projector. That projector was set by agreement with VASP, so a repeat in VASP isn't wholly independent. "}, "run_times": ["melt and quench of 2 cells with the learned potential PET-MAD, 64 runs (167 atoms): 2,138 to 7,939 s each on 4 vCPUs (AMD EPYC, Intel Xeon).", "r²SCAN relaxation in our DFT code, 128 runs (167 atoms): 136 to 1,283 s each on 16 vCPUs (AMD EPYC, Intel Xeon).", "HSE06 single point in our DFT code, 4 runs (167 atoms): 531 to 1,352 s each on 16 vCPUs (AMD EPYC, Intel Xeon)."]}